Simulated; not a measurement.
{"formula": "AuScTe2", "space_group": "P-42_1m", "property": "effective masses", "method": {"name": "r²SCAN+rVV10 without spin–orbit coupling or phonons, as the bare bands' conductivity masses, averaged over each edge's carriers at 300 K", "program": "The DFT code and BoltzTraP2 26.3.1", "known_error": "In our tests against HSE06 with spin–orbit coupling, r²SCAN's mean masses were 8% off for the electrons of 12 semiconductors and 13% off for the holes of nine, which were mostly too light."}, "notes": ["A carrier's mass is the harmonic mean over directions.", "The distance to the next band is the least at one k-point, among the states within 0.1 eV of the edge.", "Spin–orbit coupling on its heavy atoms can change the masses markedly.", "Spin–orbit coupling splits a degenerate valence top, and can make the holes' density-of-states mass lighter.", "Coordinates of k are in the reciprocal axes of the conventional cell.", "The remaining notes are on the crystal's structure and ground state.", "The ground state's two gaps alone don't show whether spin–orbit coupling has inverted the bands.", "Without spin–orbit coupling, a narrow gap in r²SCAN+rVV10 of a compound of Sb, Te, Hg or Tl can be too wide as well as too narrow.", "With spin–orbit coupling a gap in r²SCAN+rVV10 is usually too narrow, unless the bands are inverted, so it needn't be nearer the real one than the gap without."], "caution": "Some of these results are doubtful; see the notes after them.", "values": {"electron_mass_mₑ": 0.5, "electron_masses_by_direction_mₑ": {"in the ab plane": 0.38, "along c": 1.2}, "electron_density_of_states_mass_mₑ": 0.68, "effective_density_of_conduction_states_at_300_K_per_cm3": 1.4e+19, "conduction_bottom_at": "near k = (0, 0, 0.06)", "distance_to_the_next_conduction_band_eV": 0.47, "hole_mass_mₑ": 0.31, "hole_masses_by_direction_mₑ": {"in the ab plane": 0.3, "along c": 0.34}, "hole_density_of_states_mass_mₑ": 0.61, "effective_density_of_valence_states_at_300_K_per_cm3": 1.2e+19, "valence_top_at": "Γ", "distance_to_the_next_valence_band_eV": 0.0}, "structure": {"cell": {"a": 6.575, "c": 4.742}, "sites": [["Au", "2a", 0, 0, 0], ["Sc", "2c", 0, 0.5, 0.1677], ["Te", "4e", 0.1998, 0.6998, 0.6944]], "relaxed_in": "r²SCAN+rVV10", "starting_structure": "a calculated one from the Alexandria database"}, "ground_state": {"method": "r²SCAN+rVV10", "program": "dft", "energy_above_hull_meV_per_atom": 61, "magnetic_order": "none"}, "notes_on_the_results": {"notes": ["The conduction band comes within 0.02 eV of its bottom at Γ too.", "Two bands meet at the valence top.", "Spin–orbit coupling may invert these bands, which would make these masses false."]}, "run_times": {"this_property": ["r²SCAN+rVV10 single point with band energies, 2 runs (8 atoms, 175 k-points): 16 s (bands at 1 k-point) and 23 s (bands at 36 k-points) on 4 vCPUs (AMD EPYC).", "r²SCAN+rVV10 single point with band energies, 5 runs (8 atoms, 175 k-points): from 10 s (bands at 99 k-points) to 16 s (bands at 320 k-points) on 16 vCPUs (AMD EPYC), summing to 65 s.", "BoltzTraP2, band interpolation and Boltzmann transport (8 atoms, 4 bands, 378 irreducible k-points): 8 s on 4 vCPUs (Intel Xeon).", "Together these used 20 vCPU-minutes."]}}